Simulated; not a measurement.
{"formula": "SrZrGe2O7", "space_group": "C2", "property": "lattice thermal conductivity", "of": {"temperature_K": 300}, "method": {"name": "the phonons' Boltzmann equation with three-phonon, four-phonon and isotope scattering, and wave-like tunnelling between branches, on forces from r²SCAN", "program": "The DFT code, phono3py 4.13 and FourPhonon 1.3, with our own scripts for the force constants", "known_error": "In our test of r²SCAN near 300 K on 44 crystals that are bonded in three dimensions, it lay typically 13% above single crystals' measured values and 50% above polycrystals', and one in ten was off by a factor of 2."}, "notes": ["The crystal is taken as perfectly ordered, and any mixing of its elements on one kind of site, as in a solid solution, would usually lower the conductivity, and greatly if their masses differ widely.", "The conductivity is a mean over directions, for the perfect lattice as it is at 0 K, whether or not that survives to this temperature.", "The force constants were fitted to the forces in 142 randomly displaced supercells, with Born charges found by perturbation theory with r²SCAN.", "The strongest bonds set the cubic forces' share, which says little of a loosely held atom.", "The carriers' medians are weighted by the heat that each mode carries, and that of the free path needn't be the product of the other two. These medians follow whichever modes still carry the heat, so more scattering can raise them.", "Branches are counted from the lowest at each wavevector.", "The phonons' mesh has 770 wavevectors, and a listed mode's share of the heat is that of all its equivalent wavevectors together. The modes nearest Γ also stand for the longer waves that the mesh misses, so their shares, and those of the lowest frequencies, depend on the mesh. The four-phonon rates are sampled at random, so the lifetime and share of a mode that is scattered mostly that way can be far off.", "Tunnelling between branches is in the conductivity, and is left out of the shares of the heat and of the medians.", "Wavevectors q are in the reciprocal axes of the conventional cell.", "The remaining notes are on the crystal's structure and ground state.", "The gap in r²SCAN is typically 20 to 30% too narrow, by our tests."], "structure": {"cell": {"a": 7.211, "b": 8.888, "c": 4.859, "beta": 100.09}, "sites": [["Sr", "2a", 0, 0, 0], ["Zr", "2a", 0, 0.5952, 0], ["Ge", "4c", 0.2166, 0.2725, 0.4275], ["O", "2b", 0, 0.1961, 0.5], ["O", "4c", 0.1225, 0.7788, 0.2642], ["O", "4c", 0.1776, 0.4395, 0.2353], ["O", "4c", 0.2182, 0.6301, 0.7848]], "relaxed_in": "r²SCAN", "starting_structure": "a calculated one from the Open Quantum Materials Database"}, "values": {"conductivity_W_per_m_K": 2.6, "conductivity_by_axis_W_per_m_K": {"a": 2.7, "b": 2.0, "c": 3.1}, "principal_conductivities_W_per_m_K": [2.0, 2.6, 3.3], "isotopically_pure_conductivity_W_per_m_K": 2.6, "conductivity_in_100_nm_grains_W_per_m_K": 2.2, "conductivity_by_axis_within_one_100_nm_grain_W_per_m_K": {"a": 2.4, "b": 1.6, "c": 2.5}, "frequency_below_which_heat_is_carried_in_100_nm_grains_cm-1": {"50%": 96, "90%": 304}, "percent_of_heat_by_the_lowest_three_branches_in_100_nm_grains": 49, "lattice_thermal_diffusivity_mm2_per_s": 1.2, "isochoric_heat_capacity_MJ_per_m3_K": 2.23, "heat_carriers": {"median_free_path_nm": 6.5, "median_speed_km_per_s": 2.6, "median_lifetime_ps": 2.5, "percent_of_heat_capacity_that_carries_half_the_heat": 1.6}, "frequency_below_which_heat_is_carried_cm-1": {"50%": 85, "90%": 287}, "percent_of_heat_by_frequency_cm-1": {"0 to 50": 37, "50 to 100": 24, "100 to 150": 13, "150 to 200": 8, "200 to 250": 4, "250 to 300": 6, "300 to 350": 2, "350 to 400": 3, "over 400": 3}, "percent_of_heat_by_branch": {"1": 21, "2": 22, "3": 14, "4": 9, "5": 2, "6": 3, "7 to 33": 28}, "modes_that_carry_the_most_heat": [{"branch": 1, "at": "q = (0, 0, 1/11)", "equivalent_wavevectors": 2, "frequency_cm-1": 23, "speed_km_per_s": 4.1, "lifetime_ps": 29, "percent_of_heat": 2.5}, {"branch": 3, "at": "q = (0, 0, 1/11)", "equivalent_wavevectors": 2, "frequency_cm-1": 40, "speed_km_per_s": 6.4, "lifetime_ps": 11, "percent_of_heat": 2.4}, {"branch": 3, "at": "q = (0, 1/5, 0)", "equivalent_wavevectors": 2, "frequency_cm-1": 42, "speed_km_per_s": 5.4, "lifetime_ps": 12, "percent_of_heat": 2.4}, {"branch": 1, "at": "q = (1/7, 0, 0)", "equivalent_wavevectors": 2, "frequency_cm-1": 23, "speed_km_per_s": 3.7, "lifetime_ps": 30, "percent_of_heat": 2.3}, {"branch": 1, "at": "q = (0, 1/5, 1/11)", "equivalent_wavevectors": 4, "frequency_cm-1": 26, "speed_km_per_s": 2.6, "lifetime_ps": 32, "percent_of_heat": 2.2}, {"branch": 2, "at": "q = (1/7, 0, −1/11)", "equivalent_wavevectors": 2, "frequency_cm-1": 25, "speed_km_per_s": 3.1, "lifetime_ps": 42, "percent_of_heat": 2.1}, {"branch": 2, "at": "q = (0, 0, 1/11)", "equivalent_wavevectors": 2, "frequency_cm-1": 24, "speed_km_per_s": 3.5, "lifetime_ps": 30, "percent_of_heat": 1.9}, {"branch": 1, "at": "q = (1/7, 1/5, −1/11)", "equivalent_wavevectors": 4, "frequency_cm-1": 36, "speed_km_per_s": 3.6, "lifetime_ps": 13, "percent_of_heat": 1.6}], "heat_capacity_weighted_anharmonic_linewidth_percent_of_frequency": 3.2, "cubic_forces_at_classical_thermal_displacements_percent_of_harmonic": 15, "four_phonon_percent_of_heat_carrying_phonons_scattering": 20, "tunnelling_percent_of_conductivity": 15}, "ground_state": {"method": "r²SCAN", "program": "dft", "energy_above_hull_meV_per_atom": 12, "magnetic_order": "none"}, "notes_on_the_results": {"notes": ["The direction of the lowest principal value lies along b.", "The conductivity would be 26% higher without four-phonon scattering, and unchanged in the relaxation-time approximation.", "Our own correction for the longest sound waves, which phono3py's mesh samples poorly, gives 10% of the conductivity.", "The grains' walls are taken to scatter every phonon. The conductivity in grains includes 0.39 W/(m K) of tunnelling, which was calculated again with the walls' scattering added to the modes' widths. The values by axis within one grain include tunnelling.", "Tunnelling isn't calculated again for the mean values without four-phonon scattering and with one isotope of each element, but is held at 0.39 W/(m K).", "By the fitted force constants, the lowest optical mode at Γ is 59 cm⁻¹, moving the atoms mostly along c, with 73% of its kinetic energy on Sr; and the lowest mode of the waves that double the cell, at q = (1/2, 1/2, 0), is 49 cm⁻¹, with 47% of its kinetic energy on Sr, 22% on Ge, 17% on O and 15% on Zr. A mode can be low because its atoms are heavy, so these shares needn't show which atom is held most loosely.", "A separate calculation of its harmonic spectrum, by frozen waves, found no imaginary mode at its own wavevectors."]}, "run_times": {"this_property": ["Drawing of randomly displaced supercells: 2 s on 4 vCPUs (Intel Xeon).", "r²SCAN single point, 118 runs: from 9 s (33 atoms, 6 k-points) to 28 s (55 atoms, 6 k-points) on 4 vCPUs (AMD EPYC), summing to 34 min.", "r²SCAN single point, 28 runs: from 7 s (44 atoms, 12 k-points) to 18 s (55 atoms, 12 k-points) on 16 vCPUs (AMD EPYC), summing to 4.7 min.", "r²SCAN DFPT permittivity and Born charges with their ground state (11 atoms, 64 k-points, further k-points of its own for the field's response): 13 s on 16 vCPUs (AMD EPYC).", "phono3py and FourPhonon, phonon Boltzmann transport with three-phonon scattering and randomly sampled four-phonon processes, after a fit of force constants to given forces (11 atoms, 770 three-phonon q-points): 7.2 min on 16 vCPUs (Intel Xeon).", "Together these used 5.5 vCPU-hours."]}}